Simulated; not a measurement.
{"formula": "C4H13GaN2", "space_group": "P-1", "property": "spin–orbit splittings at the band edges", "method": {"name": "r²SCAN with spin–orbit coupling", "program": "dft", "known_error": "In our tests on 11 semiconductors with no atom heavier than tellurium, r²SCAN's split-off energies were typically 5% under the measured ones (in Carrier and Wei, arXiv:cond-mat/0403409), while its gaps are usually too narrow, and its spin splittings have had only one test against measurement (Sakano et al., arXiv:1205.3005)."}, "notes": ["The bands, and so the gap, were made self-consistent with spin–orbit coupling, with no atom moved.", "The crystal has an inversion, which with time reversal keeps every level twofold, so no band's spins are split.", "The remaining notes are on the crystal's structure and ground state.", "Another structure of this formula may hold other molecules, as an isomer does, and then isn't a form of the same compound.", "In a crystal of molecules, the gap in r²SCAN+rVV10 was typically 35 to 45% narrower than by G₀W₀ in our tests."], "structure": {"cell": {"a": 6.48, "b": 7.774, "c": 8.055, "alpha": 113.5, "beta": 95.97, "gamma": 105.91}, "sites": [["N", "2i", 0.1262, 0.0295, 0.3298], ["N", "2i", 0.1514, 0.0366, 0.1568], ["H", "2i", 0.099, 0.7292, 0.2356], ["H", "2i", 0.1544, 0.6466, 0.6287], ["H", "2i", 0.2005, 0.4924, 0.9993], ["H", "2i", 0.1966, 0.3384, 0.4746], ["H", "2i", 0.1939, 0.8791, 0.4802], ["H", "2i", 0.2393, 0.2186, 0.6152], ["H", "2i", 0.3177, 0.0811, 0.1616], ["H", "2i", 0.3293, 0.695, 0.8374], ["H", "2i", 0.3176, 0.895, 0.7864], ["H", "2i", 0.3364, 0.3169, 0.9559], ["H", "2i", 0.3753, 0.4983, 0.1857], ["H", "2i", 0.3761, 0.9003, 0.3318], ["H", "2i", 0.4335, 0.2651, 0.4822], ["Ga", "2i", 0.0115, 0.2089, 0.0871], ["C", "2i", 0.2195, 0.7506, 0.7766], ["C", "2i", 0.2037, 0.8761, 0.3447], ["C", "2i", 0.2528, 0.3988, 0.0534], ["C", "2i", 0.2566, 0.2236, 0.4838]], "relaxed_in": "r²SCAN+rVV10", "starting_structure": "a measured one from the Crystallography Open Database"}, "values": {"r²SCAN_gap_without_the_coupling_eV": 4.48, "r²SCAN_gap_with_the_coupling_eV": 4.48, "valence_top_at": "Γ", "conduction_bottom_at": "Γ", "valence_spin_splitting_meV": 0, "valence_spin_splitting_coefficient_α_eV_Å": 0, "conduction_spin_splitting_meV": 0, "conduction_spin_splitting_coefficient_α_eV_Å": 0}, "ground_state": {"method": "r²SCAN+rVV10", "program": "dft", "energy_above_hull_meV_per_atom": 174, "magnetic_order": "none"}, "notes_on_the_results": {"notes": ["Without the coupling, neither edge is a threefold level that lies clear of the other bands, so no split-off energy is given.", "The remaining notes are on the crystal's structure and ground state.", "Its volume ends 10% smaller than in the measured structure from which it began. The calculation leaves out thermal and zero-point expansion.", "Another structure of this formula, one from the Materials Project in space group P-1 too but with its atoms arranged differently, lies 15 meV per atom below the crystal."]}, "run_times": {"this_property": ["r²SCAN single point, 2 runs (40 atoms): 8 s (36 k-points) and 15 s (140 k-points) on 16 vCPUs (Intel Xeon).", "r²SCAN single point with band energies, 2 runs (40 atoms, 36 k-points): 6 s (bands at 7 k-points) and 16 s (bands at 144 k-points) on 16 vCPUs (Intel Xeon).", "r²SCAN+SOC single point with band energies (40 atoms, 36 k-points, with a search for the band edges over many further k-points): 9 s on 16 vCPUs (AMD EPYC).", "Together these used 14 vCPU-minutes."]}}